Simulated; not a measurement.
{"material": "amorphous SiO₂/largely crystalline HfO₂ with an oxide layer of 75% Mg and 25% V", "family": "dipole layers between amorphous silica and largely crystalline hafnia", "design": {"dopant": "V", "codopant": "Mg", "share": 75}, "added_cations_1e14_per_cm2": {"Mg": 5.44, "V": 1.81}, "method": "Learned potentials made this structure. NEP89 quenched the two films, and PET-MAD relaxed them, and then, with every mass set to 25 u, melted the middle of the stack at 5000 K, held it at 3200 K for 4.5 ps, cooled it to 1400 K in 9 ps and then to 100 K, and relaxed it. r²SCAN at 500 eV (PAW, Γ point, dipole correction) then relaxed it for up to 12 steps, towards 0.12 eV/Å. Atoms tagged 0 stayed where the potentials put them, and those tagged 2 moved as one body. The undoped stacks' and crystalline oxides' values were calculated beforehand in the DFT code, with the same PAW files. A threshold shift is the vacuum step of a blank, which is the same stack with a layer of HfO₂, less this stack's.", "check_against_measurements": "This method missed its check: for six elements, differences between mean shifts were 0.32 V off, where 0.25 was allowed and predicting no change gives 0.44. That supports a large change's direction, and not its size. The other quantities are unchecked. No measured shift was compared for V.", "limits": "There is no silicon channel, gate metal or fixed charge, and the layer was put at the interface by hand. The potentials have no explicit long-range electrostatics. PET-MAD's energies favour large dipoles more than r²SCAN's do, so it probably exaggerates differences between layers. The slab's free faces can set its gap. The melt's height is fixed by an assumed volume for each oxide, which the added thickness mostly repeats.", "note": "This is one small glass. Its step scatters from glass to glass by 0.6 to 1.2 V, depending on the layer, so only the mean of many is a prediction. A state's shares are as the DFT code divides it among the atoms, and another division would give other shares.", "zero_of_the_shifts": "The blank only adds HfO₂ to HfO₂, which should shift nothing, yet its vacuum step lies 0.26 ± 0.05 V from that of the stack with no layer, for an unknown cause. So the zero of these shifts is unsure by about that much, and those from the blank were mostly more negative than the measured ones.", "threshold_shift_of_all_cells_V": {"mean": -0.298, "standard_error": 0.081, "cells": 127, "mean_from_the_stack_with_no_layer": -0.029}, "r2SCAN": {"vacuum_step_hafnia_less_silica_eV": 0.36, "slab_gap_eV": 2.166, "highest_filled_state_shares": {"Si": 0.0, "O": 0.96, "Hf": 0.04, "V": 0.0, "Mg": 0.0}, "lowest_empty_state_shares": {"Si": 0.0, "O": 0.24, "Hf": 0.03, "V": 0.72, "Mg": 0.0}, "threshold_shift_V": -0.756, "largest_force_left_eV_per_angstrom": 0.114, "dopants": {"Mg": {"effective_coordination_number": 4.67, "oxygen_bond_angstrom": 2.052, "share_of_its_oxygens_on_Si": 0.5, "share_of_its_oxygens_on_Hf": 0.77}, "V": {"effective_coordination_number": 4.04, "oxygen_bond_angstrom": 1.738, "share_of_its_oxygens_on_Si": 0.11, "share_of_its_oxygens_on_Hf": 0.89}}, "Si_O_Si_bridges": 42, "oxygens_on_one_Si": 12, "O_O_bonds": 0}, "structure_from_the_learned_potentials": {"cell_angstrom": [10.5, 10.5, 30.0], "elements": "Si O O Si Si Si Si O O Si Si O Si O O O O O O Si O O Si O O O O Si O Si O Si O O O O O O Si O O O Si O Si O Si Si O Si O Si Si O O Si O O O O O O O Si O Si O O O O O O O O O O Hf O O O O O O Hf Hf O Hf Hf Hf Hf O Hf O O Hf Hf Hf O O O O O O Hf Hf O O O O O O O Hf O O Hf O O O O O Hf O Hf O O O O O O O Hf O Hf O Hf Hf O O O Hf O Hf Hf O V O Mg O O O Mg O Mg O Mg O O V Mg O O Mg", "tags": "1110011111001010100011011001101010001010101110000111001010011011011101011112112112111111121112112111212211211121221112212111221212211211211122111111111111111111111", "positions_angstrom": [[0.448, 1.304, 13.151], [4.384, 4.278, 10.859], [4.725, 8.451, 13.482], [3.596, 3.694, 6.871], [5.059, 10.08, 8.691], [7.833, 5.917, 13.729], [3.683, 5.44, 11.653], [10.483, 10.317, 12.641], [8.521, 4.502, 13.305], [3.337, 8.707, 14.301], [6.963, 6.134, 8.458], [6.933, 4.547, 8.749], [0.404, 9.69, 11.188], [4.485, 0.013, 5.48], [5.473, 3.319, 14.143], [4.47, 0.942, 7.995], [1.935, 1.546, 12.509], [0.477, 1.61, 8.138], [4.698, 9.013, 7.543], [1.615, 8.083, 7.33], [3.609, 4.964, 13.176], [10.415, 5.936, 9.541], [4.222, 6.594, 6.824], [0.084, 4.572, 11.663], [8.19, 3.645, 10.904], [10.227, 4.294, 7.48], [6.672, 10.283, 8.857], [5.555, 9.675, 12.825], [3.175, 2.549, 14.667], [5.058, 1.201, 6.478], [1.19, 5.918, 14.029], [3.952, 9.093, 6.079], [10.086, 10.414, 9.992], [4.401, 7.62, 5.543], [2.312, 8.982, 6.121], [0.42, 6.954, 7.257], [2.272, 8.491, 13.1], [8.428, 6.353, 7.756], [4.37, 3.045, 9.827], [5.656, 6.439, 7.566], [0.329, 8.103, 11.358], [4.059, 3.789, 8.418], [2.998, 0.814, 11.51], [3.384, 1.878, 10.369], [7.261, 3.252, 9.653], [4.502, 2.638, 6.027], [7.608, 0.792, 7.958], [0.862, 3.185, 7.955], [8.03, 2.126, 8.83], [6.189, 7.262, 11.339], [3.443, 10.147, 15.106], [0.933, 5.005, 10.376], [9.959, 5.845, 7.996], [2.048, 3.235, 6.855], [6.378, 8.854, 11.68], [10.395, 0.1, 8.392], [6.81, 6.942, 9.881], [1.39, 3.783, 9.382], [3.802, 5.15, 6.222], [4.335, 9.565, 10.011], [4.34, 0.318, 12.399], [8.996, 0.065, 7.529], [2.241, 5.822, 10.963], [3.967, 3.919, 14.389], [0.916, 9.347, 8.131], [9.27, 3.734, 12.101], [5.875, 2.5, 10.004], [6.358, 10.44, 13.977], [6.688, 1.162, 6.642], [4.536, 6.847, 11.347], [2.917, 7.122, 7.739], [6.842, 6.359, 12.503], [3.769, 5.186, 19.612], [1.422, 3.556, 19.801], [1.993, 8.187, 17.903], [6.755, 0.324, 24.52], [6.944, 10.139, 16.127], [9.482, 9.93, 19.742], [8.685, 6.1, 22.879], [9.366, 3.254, 19.521], [0.365, 5.951, 19.543], [9.949, 4.06, 22.138], [7.046, 6.788, 18.384], [0.425, 7.467, 13.366], [6.884, 3.392, 15.598], [9.049, 7.544, 20.692], [2.373, 6.893, 19.369], [8.217, 8.37, 18.938], [0.16, 2.42, 21.017], [5.283, 5.901, 23.389], [1.209, 8.422, 20.237], [5.554, 2.414, 21.588], [7.161, 9.901, 18.19], [3.596, 9.492, 23.347], [5.529, 6.475, 19.788], [10.348, 6.005, 21.552], [7.622, 7.679, 22.173], [8.443, 3.232, 17.026], [0.462, 1.417, 14.764], [3.215, 2.55, 17.542], [6.667, 4.902, 24.363], [3.936, 10.447, 20.632], [0.387, 7.601, 22.643], [5.515, 9.943, 23.329], [0.796, 9.693, 18.734], [4.311, 7.329, 18.297], [7.429, 2.767, 22.43], [6.218, 6.255, 21.675], [2.019, 0.158, 17.47], [3.647, 7.427, 20.96], [2.007, 2.564, 22.264], [4.544, 10.469, 18.181], [2.759, 0.635, 22.092], [6.081, 7.971, 23.499], [8.041, 8.179, 16.143], [5.777, 10.312, 19.742], [1.329, 0.812, 20.162], [6.401, 0.356, 21.712], [4.641, 4.187, 22.366], [5.546, 8.761, 16.249], [3.529, 6.632, 23.891], [2.922, 4.064, 21.264], [2.058, 5.308, 17.623], [0.302, 4.354, 18.264], [8.564, 9.358, 22.79], [9.908, 0.892, 22.234], [9.985, 5.925, 16.686], [8.92, 2.488, 24.469], [6.486, 1.764, 19.674], [1.856, 5.726, 21.857], [4.476, 1.378, 22.916], [7.381, 3.295, 18.837], [0.352, 8.268, 15.287], [8.197, 1.016, 23.35], [9.935, 8.337, 17.805], [10.224, 9.366, 21.597], [8.322, 4.143, 23.564], [6.419, 4.568, 19.882], [9.003, 0.492, 16.523], [5.949, 3.977, 17.328], [2.479, 7.759, 22.647], [1.474, 9.69, 22.395], [3.908, 4.264, 17.705], [3.631, 9.085, 17.077], [3.157, 7.669, 15.51], [9.673, 7.535, 16.248], [3.987, 2.574, 20.329], [3.166, 8.41, 11.096], [0.443, 2.787, 16.889], [6.171, 1.485, 16.054], [7.028, 5.565, 15.118], [2.13, 6.032, 15.716], [3.836, 4.868, 15.722], [4.724, 1.246, 14.542], [8.984, 7.023, 13.931], [3.112, 1.234, 19.005], [6.559, 8.458, 20.373], [8.474, 2.353, 14.745], [9.544, 1.979, 15.995], [6.411, 6.984, 16.488], [9.853, 2.298, 12.501], [2.029, 10.082, 10.939], [2.057, 1.693, 16.114]]}, "structure_after_r2SCAN": {"cell_angstrom": [10.5, 10.5, 30.0], "elements": "Si O O Si Si Si Si O O Si Si O Si O O O O O O Si O O Si O O O O Si O Si O Si O O O O O O Si O O O Si O Si O Si Si O Si O Si Si O O Si O O O O O O O Si O Si O O O O O O O O O O Hf O O O O O O Hf Hf O Hf Hf Hf Hf O Hf O O Hf Hf Hf O O O O O O Hf Hf O O O O O O O Hf O O Hf O O O O O Hf O Hf O O O O O O O Hf O Hf O Hf Hf O O O Hf O Hf Hf O V O Mg O O O Mg O Mg O Mg O O V Mg O O Mg", "tags": "1110011111001010100011011001101010001010101110000111001010011011011101011112112112111111121112112111212211211121221112212111221212211211211122111111111111111111111", "positions_angstrom": [[0.42, 1.458, 13.206], [4.532, 4.515, 10.8], [4.793, 8.69, 13.535], [3.596, 3.694, 6.871], [5.059, 10.08, 8.691], [7.842, 6.157, 13.595], [3.705, 5.619, 11.576], [10.508, 10.449, 12.651], [8.516, 4.724, 13.204], [3.385, 9.004, 14.298], [6.963, 6.134, 8.458], [6.933, 4.547, 8.749], [0.46, 9.876, 11.181], [4.485, 0.013, 5.48], [5.447, 3.643, 14.089], [4.47, 0.942, 7.995], [1.913, 1.72, 12.589], [0.477, 1.61, 8.138], [4.698, 9.013, 7.543], [1.615, 8.083, 7.33], [3.559, 5.191, 13.102], [10.402, 5.941, 9.544], [4.222, 6.594, 6.824], [0.15, 4.608, 11.676], [8.256, 3.709, 10.858], [10.227, 4.294, 7.48], [6.672, 10.283, 8.857], [5.591, 9.887, 12.797], [3.153, 2.862, 14.65], [5.058, 1.201, 6.478], [1.188, 6.211, 14.038], [3.952, 9.093, 6.079], [10.061, 10.48, 9.987], [4.401, 7.62, 5.543], [2.312, 8.982, 6.121], [0.42, 6.954, 7.257], [2.332, 8.764, 13.096], [8.428, 6.353, 7.756], [4.429, 3.201, 9.874], [5.656, 6.439, 7.566], [0.558, 8.282, 11.292], [4.059, 3.789, 8.418], [2.979, 1.04, 11.571], [3.385, 2.133, 10.475], [7.292, 3.269, 9.66], [4.502, 2.638, 6.027], [7.608, 0.792, 7.958], [0.862, 3.185, 7.955], [8.03, 2.126, 8.83], [6.14, 7.442, 11.272], [3.458, 10.469, 15.05], [0.952, 5.022, 10.358], [9.959, 5.845, 7.996], [2.048, 3.235, 6.855], [6.376, 9.025, 11.646], [10.395, 0.1, 8.392], [6.777, 7.022, 9.836], [1.39, 3.783, 9.382], [3.802, 5.15, 6.222], [4.319, 9.595, 10.003], [4.34, 0.505, 12.372], [8.996, 0.065, 7.529], [2.261, 5.868, 10.853], [3.945, 4.227, 14.364], [0.916, 9.347, 8.131], [9.283, 3.852, 12.093], [5.896, 2.562, 10.066], [6.398, 10.724, 13.897], [6.688, 1.162, 6.642], [4.479, 7.068, 11.307], [2.917, 7.122, 7.739], [6.755, 6.509, 12.429], [3.697, 5.718, 19.582], [1.365, 4.064, 19.779], [1.883, 8.682, 17.84], [6.673, 0.843, 24.482], [6.937, 10.521, 16.061], [9.395, 10.431, 19.703], [8.602, 6.62, 22.842], [9.309, 3.782, 19.482], [0.305, 6.451, 19.498], [9.867, 4.579, 22.101], [6.966, 7.306, 18.3], [0.436, 7.745, 13.346], [6.848, 3.726, 15.557], [8.978, 8.042, 20.665], [2.296, 7.419, 19.329], [8.14, 8.852, 18.946], [0.085, 2.942, 20.998], [5.2, 6.42, 23.352], [1.127, 8.944, 20.188], [5.466, 2.928, 21.55], [7.107, 10.357, 18.136], [3.513, 10.011, 23.31], [5.448, 6.997, 19.752], [10.266, 6.523, 21.527], [7.539, 8.198, 22.136], [8.357, 3.566, 17.01], [0.422, 1.655, 14.804], [3.12, 3.024, 17.528], [6.585, 5.421, 24.326], [3.887, 11.015, 20.585], [0.305, 8.121, 22.606], [5.433, 10.462, 23.292], [0.708, 10.2, 18.682], [4.202, 7.9, 18.334], [7.346, 3.286, 22.392], [6.14, 6.768, 21.628], [1.974, 0.639, 17.444], [3.566, 7.952, 20.943], [1.924, 3.083, 22.227], [4.49, 10.951, 18.136], [2.677, 1.155, 22.055], [5.998, 8.49, 23.462], [8.044, 8.578, 15.909], [5.728, 10.828, 19.682], [1.244, 1.317, 20.127], [6.318, 0.875, 21.675], [4.558, 4.707, 22.329], [5.543, 9.17, 16.251], [3.446, 7.151, 23.854], [2.845, 4.596, 21.234], [2.035, 5.76, 17.576], [0.276, 4.852, 18.237], [8.481, 9.877, 22.753], [9.825, 1.411, 22.197], [9.856, 6.346, 16.718], [8.837, 3.007, 24.432], [6.427, 2.274, 19.638], [1.773, 6.246, 21.82], [4.393, 1.897, 22.878], [7.325, 3.79, 18.807], [0.314, 8.6, 15.226], [8.115, 1.536, 23.313], [9.835, 8.817, 17.767], [10.149, 9.891, 21.567], [8.239, 4.662, 23.527], [6.321, 5.088, 19.789], [9.022, 0.872, 16.609], [5.901, 4.356, 17.268], [2.396, 8.278, 22.61], [1.391, 10.21, 22.358], [3.882, 4.689, 17.72], [3.584, 9.538, 17.06], [3.172, 8.019, 15.542], [9.641, 7.965, 16.259], [3.928, 3.134, 20.255], [3.058, 8.596, 11.097], [0.372, 3.256, 16.83], [6.1, 1.826, 15.97], [7.082, 5.878, 15.03], [2.176, 6.383, 15.671], [3.823, 5.198, 15.68], [4.7, 1.552, 14.478], [8.979, 7.287, 13.636], [3.047, 1.703, 18.985], [6.497, 8.97, 20.341], [8.442, 2.666, 14.744], [9.504, 2.355, 16.022], [6.462, 7.389, 16.34], [9.798, 2.403, 12.537], [2.034, 10.364, 10.898], [1.988, 2.144, 16.104]]}, "run_times": ["melt and quench of 2 cells with the learned potential PET-MAD, 64 runs (163 atoms): 3,228 to 6,364 s each on 4 vCPUs (AMD EPYC, Intel Xeon).", "r²SCAN relaxation, 128 runs (163 atoms): 107 to 753 s each on 16 vCPUs (AMD EPYC, Intel Xeon).", "HSE06 single point, 4 runs (163 atoms): 547 to 902 s each on 16 vCPUs (AMD EPYC, Intel Xeon)."]}